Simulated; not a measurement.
{"formula": "RbCeIn2Br6", "space_group": "R3", "property": "magnetic ground state among collinear orders", "method": {"name": "r²SCAN+U (U = 1 eV on Ce)", "program": "dft", "known_error": "On oxides and halides of Ce and uranium we have tested it on only two measured magnets, which are too few to give its error."}, "notes": ["The moments are spins alone, and a site's is that within a sphere whose radius is about 0.4 of its atom's shortest bond.", "The electrons with a U may settle in several states, and this is the lowest that a search found in this cell. The moment on Ce is the spin alone, without the orbital moment, which opposes the spin and is usually larger.", "In our tests on UO₂, CeO₂ and CeF₃, the gap in r²SCAN+U was about 1 to 3 eV too narrow (against the measured gaps in Chen and Kaltsoyannis, J. Phys. Chem. C 126, 11426, 2022; Lukens et al., Chemical Science, 2023; and Itoh et al., Journal of Luminescence, 2009)."], "caution": "Some of these results are doubtful; see the notes after them.", "values": {"magnetic_order": "ferromagnetic", "kind_of_order_is_decided_in_this_method": false, "net_moment_μB_per_formula_unit": 1.0, "magnetisation_T": 0.028, "site_moments_μB": {"Ce": 1.01}}, "structure": {"cell": {"a": 8.318, "c": 20.587}, "sites": [["Rb", "3a", 0, 0, 0], ["Ce", "3a", 0, 0, 0.4852], ["In", "3a", 0, 0, 0.2792], ["In", "3a", 0, 0, 0.7903], ["Br", "9b", 0.0122, 0.7371, 0.3917], ["Br", "9b", 0.0091, 0.3937, 0.2234]], "relaxed_in": "r²SCAN+U (U = 1 eV on Ce)", "starting_structure": "a calculated one from the Alexandria database"}, "ground_state": {"method": "r²SCAN+U", "program": "dft", "energy_above_hull_meV_per_atom": 48}, "notes_on_the_results": {"notes": ["The magnetic order is undecided, since the lowest states are too close to rank with confidence. One of them has opposed spins and no net moment, and the values are for another. The spins lie 8.3 Å or more apart and hardly couple, so they would be paramagnetic at all but the lowest temperatures.", "This is the lowest state found from five collinear starts. With the full k-points, and relaxed only where that promised a gain, the best other state, in which the share of Ce–Ce pairs that are opposed is 2/3 at 8.32 Å and 1/3 at 8.38 Å, lies within 0.1 meV per Ce of it."]}}